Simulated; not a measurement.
{"formula": "BaNbSbO6", "space_group": "P-31c", "property": "point defect", "of": {"defect": "Sb vacancy"}, "method": {"name": "DD-RSH-CAM supercell at one k-point, with the atoms held where r²SCAN left them after a search in PBEsol, and corrected for its size", "program": "VASP 6.6.1, with our DFT code for the band gap and the permittivities, and pydefect 0.10.1 for the correction"}, "notes": ["Charges from +3 to −5 were calculated, in a supercell of 72 atoms whose images lie 10.7 Å apart. There, at one mean-value k-point, away from Γ, VASP relaxed 67 defect structures with PBEsol, and then, with r²SCAN, the best at each charge that the defect held. A relaxation stops, often at its first step in the second functional, once it is predicted to gain under 4 meV more in the first or 8 meV in the second, and that gain is counted. One that runs out of steps may have up to 50 meV left. The size correction (after Kumagai and Oba) uses a static permittivity of 12.2 to 15.5 by axis.", "Only the nearest neighbours are listed, so longer bonds may be left out.", "The remaining notes are on the crystal's structure and ground state.", "In a wide-gap oxide of Ti, V, Nb, Ta, Mo or W, the gap in r²SCAN is typically 0 to 15% below the measured edge of absorption, by our tests."], "caution": "Some of these results are doubtful; see the notes after them.", "structure": {"cell": {"a": 5.368, "c": 11.401}, "sites": [["Ba", "2b", 0, 0, 0], ["Nb", "2c", "1/3", "2/3", 0.25], ["Sb", "2d", "2/3", "1/3", 0.25], ["O", "12i", 0.0012, 0.393, 0.6523]], "relaxed_in": "r²SCAN", "starting_structure": "a calculated one from the Alexandria database"}, "values": {"host_band_gap_eV": 5.94, "stable_charges": null, "transition_levels": [{"charges": "+3/+2", "above_valence_band_eV": null, "below_conduction_band_eV": null}, {"charges": "+2/0", "above_valence_band_eV": null, "below_conduction_band_eV": null}, {"charges": "0/-1", "above_valence_band_eV": 3.36, "below_conduction_band_eV": 2.58}, {"charges": "-1/-2", "above_valence_band_eV": 4.0, "below_conduction_band_eV": 1.94}, {"charges": "-2/-5", "above_valence_band_eV": 4.6, "below_conduction_band_eV": 1.34}]}, "ground_state": {"method": "r²SCAN", "program": "our DFT code", "energy_above_hull_meV_per_atom": 47, "magnetic_order": "none"}, "notes_on_the_results": {"notes": ["VASP then ran DD-RSH-CAM on nine of the defect's structures and on the perfect cell, with the atoms held. Those are the states that were stable in r²SCAN or might become so, and the hybrid hasn't tested any other charge. The valence-band top is the perfect cell's highest level, moved by r²SCAN's step from its k-point to the true top, and the gap of 5.9 eV is DD-RSH-CAM's by our DFT code. These values leave out spin–orbit coupling, which hardly changes the ground state's gap. DD-RSH-CAM's share of exact exchange falls from 100% at short range to 27% at long range, which is the inverse of the crystal's electronic permittivity, and is half way between at 0.4 Å. Where a band edge is made of d levels whose shell isn't full, DD-RSH-CAM's gap can be far too wide: by 1 to 3 eV in the monoxides from MnO to NiO (Liu et al., 2020, J. Phys.: Condens. Matter 32, 015502). In our tests it is 0.7 eV too wide in TiO₂, whose shell is empty, and in LiCoO₂, whose cobalt has no moment, it is 6.5 eV where HSE06 gives 4.2.", "The study in r²SCAN has these doubts. At a charge of +2, but for the move of the valence-band top to HSE06's, holes are bound hardly more deeply than in the perfect crystal, if at all, and may lie on the host. So that charge isn't counted. The closed shell at a charge of +1 came out unstable beside a stable open one, from whose structure it wasn't started. So a lower form or spin of it may have been missed, and its energy and levels aren't settled. With the Fermi level at the valence-band top, Nb on Sb's site and a distant vacancy of Nb together cost 0.5 eV less, so there this vacancy may turn into such a pair. Whether a charge more positive than +1 is stable isn't known, since that turns on an energy that this method can't give. The hybrid ran only on its structures, so a level beside a charge of +2 and +1 isn't settled here either.", "As the Fermi level rises through the gap, the defect's charge seems to go from +3 to +2, then 0, then −1, then −2, then −5. (+3/+2) isn't settled, and came out 1.45 eV above the valence-band top and 4.48 eV below the conduction-band bottom. (+2/0) isn't settled, and came out 2.44 eV above the valence-band top and 3.50 eV below the conduction-band bottom. It takes more than one electron at once (negative U), and there the charge +1 lies 0.39 eV higher. (0/−1) lies 3.36 eV above the valence-band top and 2.58 eV below the conduction-band bottom. (−1/−2) lies 4.00 eV above the valence-band top and 1.94 eV below the conduction-band bottom. (−2/−5) lies 4.60 eV above the valence-band top and 1.34 eV below the conduction-band bottom. It takes more than one electron at once (negative U), and there the charge −3 lies 0.01 eV higher and −4 lies 0.28 eV higher.", "Counting from the valence-band top, the study from r²SCAN's energies, in HSE06's gap of 4.2 eV, has (+3/+2) at 0.59 eV; (+2/0) at 1.15 eV; (0/−1) at 2.23 eV; (−1/−2) at 2.68 eV; (−2/−3) at 3.21 eV; (−3/−5) at 3.49 eV. That puts (+3/+2) 3.62 eV, (+2/0) 3.06 eV, (0/−1) 1.98 eV, (−1/−2) 1.53 eV, (−2/−3) 1.00 eV and (−3/−5) 0.72 eV below HSE06's conduction-band bottom. Not all of that study's levels are settled.", "At a charge of −5, its 6 nearest O (at first 1.99 Å away) move about 0.3 Å outwards. At a charge of −2, with one unpaired electron and 94% of the atoms' spin on two O, one O atom nearby moves 1.0 Å, and then has 1 O at 1.35 Å, while 5 other O atoms move 0.6 to 0.8 Å. At a charge of −1, one O atom nearby moves 1.8 Å, into the empty site, and then has 2 O at 1.43 to 1.49 Å. At a charge of 0, with one unpaired electron and 78% of the atoms' spin on two O, one O atom nearby moves 1.8 Å, into the empty site, and then has 2 O at 1.36 to 1.39 Å. At a charge of +2, with one unpaired electron and 93% of the atoms' spin on two O, one O atom nearby moves 2.5 Å, and then has 1 O at 1.47 Å, while 2 other O atoms move 1.6 to 2.0 Å, and 6 atoms have between them formed 3 O–O bonds of 1.36 to 1.48 Å.", "At a charge of −4, DD-RSH-CAM leaves a force of 4.3 eV/Å, net of any in the perfect cell, on an atom of a localised state that misses being stable by 0.28 eV, so that state might gain up to some tenths of an eV by relaxing.", "At a charge of −3 or above, the vacancy's holes can bond the anions around it in many ways. So further starting structures brought those anions together, or moved one towards the empty site. The most promising new structures, if any, were also relaxed in r²SCAN, and count where it finds them clearly lower. A still lower one isn't ruled out. At a charge of −5 the correction for the cell's size is 6.0 eV. It takes the charge as a point, and hasn't been tested here at so high a charge, so what rests on that state is less sure than usual. Not every starting structure settled in the search for a distortion that traps a hole at a charge of −5, so a lower state at a charge of −4 may have been missed."], "on_the_method": {"known_error": "This sort of defect wasn't checked systematically, but donors' levels deeper than 0.1 eV were 0.4 eV from measured ones on average, and anion vacancies' 0.2 eV."}}, "run_times": {"this_property": ["Our DFT code, r²SCAN DFPT permittivity and Born charges with their ground state (18 atoms, 48 k-points, further k-points of its own for the field's response): 18 s on 16 vCPUs (AMD EPYC).", "Our DFT code, RPA@r²SCAN dielectric matrix at one q-point with its ground state (18 atoms, 4 k-points, 1,187 empty bands, 150 eV screening cutoff): 24 s on 16 vCPUs (AMD EPYC).", "Our DFT code, DD-RSH-CAM single point (18 atoms, 32 k-points): 28 s on 16 vCPUs (AMD EPYC).", "Our DFT code, r²SCAN single point (18 atoms, 48 k-points): 11 s on 4 vCPUs (AMD EPYC).", "Our DFT code, HSE06 single point (18 atoms, 32 k-points): 29 s on 16 vCPUs (AMD EPYC).", "Our DFT code, r²SCAN single point with band energies (18 atoms, 75 k-points, bands at 4 k-points): 9 s on 4 vCPUs (AMD EPYC).", "Our DFT code, r²SCAN DFPT Γ-point phonons, permittivity and Born charges with their ground state (18 atoms, 48 k-points, further k-points of its own for the field's response): 33 s on 16 vCPUs (AMD EPYC).", "pydefect, finite-size charge corrections, 95 runs: 1 to 4 s each on 4 vCPUs, summing to 3.8 min.", "Its runs, timed or not, include those on the perfect crystal, and the semilocal search for the defect's structures."]}}